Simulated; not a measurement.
{"formula": "La5Ag2In", "space_group": "I4/mcm", "property": "magnetic moments under pressure", "method": {"name": "r²SCAN, from cells of slightly less and more volume with the shape and atoms relaxed, at 0 K", "program": "dft", "known_error": "In our tests of r²SCAN on three strongly magnetic metals, the net moment's fall with pressure was within 12% of the measured one in two of them, but three times too small in YFe₂, and in 29 crystals whose d ln m/d ln V was 1 or more, another meta-GGA found no magnetic order in half, and typically differed by a factor of two in the rest."}, "caution": "The crystal's structure or ground state is in some doubt; see the notes after the results.", "values": {"log_moment_slope_with_log_volume": 4.44, "hydrostatic_bulk_modulus_GPa": 40.6}, "structure": {"cell": {"a": 8.549, "c": 13.767}, "sites": [["La", "4c", 0, 0, 0], ["La", "16l", 0.1586, 0.6586, 0.1498], ["Ag", "8h", 0.3713, 0.8713, 0], ["In", "4a", 0, 0, 0.25]], "relaxed_in": "r²SCAN", "starting_structure": "a calculated one from the Alexandria database"}, "ground_state": {"method": "r²SCAN", "program": "dft", "energy_above_hull_meV_per_atom": 24, "magnetic_order": "ferromagnetic", "kind_of_order_is_decided_in_this_method": false}, "notes_on_the_results": {"notes": ["With 2% less and more volume (steps of 0.02 in ln V), and the shape and atoms relaxed, in the same magnetic order, the pressure changes by +0.83 and −0.79 GPa, which is a bulk modulus of 40.6 GPa. Each 1% of volume changes a by 0.21% and c by 0.59%.", "The integral of the spin density's size, which is 0.18 μB per atom, changes by −8.81% when squeezed and by +8.95% when stretched, so d ln m/d ln V is 4.44. The net moment changes by −0.068 and +0.059 μB per formula unit.", "The remaining notes are on the crystal's structure and ground state.", "DFT often gives a metal weak moments that the real one lacks, so this one's may not be real."]}, "run_times": {"this_property": ["r²SCAN relaxation in a fixed cell, 5 runs (16 atoms, 200 k-points, spin-polarised): from 74 s (1 step) to 3.4 min (3 steps) on 16 vCPUs (Intel Xeon), summing to 13 min."]}}